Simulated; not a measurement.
{"formula": "Ni1.5Ag1.5Pt", "space_group": "Pm-3m", "property": "random alloy", "of": {"alloy": "(Ni1-xAgx)3Pt", "x": 0.5}, "method": {"name": "r²SCAN on a special quasirandom cell of 64 atoms, at 0 K and without the entropy of mixing", "program": "The DFT code, and icet 4.0 for the arrangement", "known_error": "We have no test on such alloys, and in our tests on eight alloys of two metals, the mixing energy missed the measured or fitted one by 17 meV per atom on average, and by 48 in Cu–Au."}, "notes": ["In our tests on metals, r²SCAN made strong magnets' moments 14% too large on average, and gave moments to many that have no magnetic order, which can also shift a mixing energy.", "Spin–orbit coupling is left out, though it is strong on Pt, and can change or remove the moments, and with them the order and any gap.", "The distances are means over each shared site's 12 nearest atoms.", "The formation energy is relative to fcc Ag, ferromagnetic fcc Ni and fcc Pt."], "values": {"mixing_energy_meV_per_atom": 154.6, "interaction_parameter_eV_per_shared_site": 0.825, "formation_energy_eV_per_atom": 0.101, "net_spin_moment_μB_per_atom": 0.38, "mean_sizes_of_spin_moments_in_atomic_spheres_μB": {"Ni": 0.94, "Pt": 0.18}, "density_g_per_cm3": 12.79, "volume_Å3_per_atom": 14.44, "volume_above_vegards_law_percent": 2.2, "mean_nearest_neighbour_distances_Å": {"Ni–Ni": 2.66, "Ni–Ag": 2.76, "Ni–Pt": 2.68, "Ag–Ag": 2.77, "Ag–Pt": 2.79}}, "structure": {"cell": {"a": 3.865}, "sites": [[{"Ni": 0.5, "Ag": 0.5}, "3c", 0, 0.5, 0.5], ["Pt", "1a", 0, 0, 0]], "relaxed_in": "r²SCAN", "starting_structure": "one between the relaxed Ni3Pt and PtAg3, both begun in the structure of Ni3Pt, which is a calculated one from the Materials Project"}, "ground_state": {"method": "r²SCAN", "program": "dft", "energy_above_hull_meV_per_atom": 173}, "notes_on_the_results": {"notes": ["Among measured and predicted phases the hull is of NiPt (P4/mmm), Ag and Ni3Pt (Pm-3m), and lies 18 meV per atom below the end members in this structure, from which the mixing energy is taken.", "The mixing energy takes the end members on their usual meshes, and would be 154.7 meV per atom with them on the cell's own k-points. In our tests on small cells of metals, the k-points left errors of up to 4 meV per atom in the mixing energy.", "The cell's spins were started in the ferromagnetic order that was found for Ni3Pt. No other start was tried, so a lower state may exist, and a real alloy's spins may be disordered. The mixing energy is taken from each end member's own lowest state, which for PtAg3 has no moments.", "The structure is the supercell's average, in Ni3Pt's symmetry, and the atoms lie up to 0.31 Å from its sites. A learned potential took the relaxation's first steps, and DFT finished it."]}, "run_times": {"this_property": ["r²SCAN single point, 10 runs: from 4 s (4 atoms, 11×11×11 k-mesh, light settings) to 36 s (8 atoms, 512 k-points, spin-polarised, light settings) on 4 vCPUs, summing to 2.9 min.", "r²SCAN single point (16 atoms, 256 k-points, spin-polarised, light settings): 5 s on 16 vCPUs (AMD EPYC).", "r²SCAN relaxation (4 atoms, 864 k-points, spin-polarised, 4 steps): 11 s on 4 vCPUs (Intel Xeon).", "r²SCAN relaxation, 2 runs (spin-polarised): 5 s (8 atoms, 432 k-points, 5 steps) and 7 s (4 atoms, 4,394 k-points, 4 steps) on 16 vCPUs (AMD EPYC).", "r²SCAN single point, 3 runs (4 atoms, 11×11×11 k-mesh, spin-polarised, light settings): 11 to 66 s each on 4 vCPUs, summing to 1.9 min.", "r²SCAN single point with band energies (4 atoms, 4,394 k-points, bands at 176 k-points, spin-polarised): 27 s on 4 vCPUs (Intel Xeon).", "r²SCAN single point with density of states (4 atoms, 2,916 k-points, spin-polarised): 17 s on 4 vCPUs (Intel Xeon).", "r²SCAN+SOC single point with density of states (4 atoms, 2,916 k-points): 52 s on 16 vCPUs (AMD EPYC).", "The learned potential PET-MAD, first guess at the structure, which DFT may not use (4 atoms): 16 s on 4 vCPUs (Intel Xeon).", "r²SCAN single point, 6 runs (4 atoms): from 3 s (686 k-points, light settings) to 15 s (2,000 k-points) on 4 vCPUs, summing to 43 s.", "r²SCAN single point (64 atoms, 5×5×5 k-mesh, spin-polarised): 17 min on 16 vCPUs (AMD EPYC).", "r²SCAN relaxation, 2 runs (4 atoms): 5 s (9×9×9 k-mesh, 4 steps) and 10 s (3,456 k-points, 5 steps) on 4 vCPUs (AMD EPYC).", "r²SCAN relaxation (64 atoms, 60 k-points, spin-polarised, 4 steps): 14 min on 16 vCPUs (Intel Xeon).", "r²SCAN single point with band energies (4 atoms, 686 k-points, bands at 140 k-points): 6 s on 4 vCPUs (AMD EPYC).", "The learned potential PET-OMat, relaxations of the shaken end members, with the choice of their supercell (64 atoms): 21 s on 4 vCPUs (Intel Xeon).", "icet and the learned potential PET-OMat, search for a special quasirandom structure, and its relaxation to start DFT from (64 atoms): 39 s on 4 vCPUs (AMD EPYC).", "Together these used 9.2 vCPU-hours.", "Of these, the runs added for a random alloy's supercell (methods run: r²SCAN, a learned potential) used 8.9 vCPU-hours.", "A calculation may also rest on runs that weren't added for it.", "Its runs, timed or not, include those on its pure end members."]}}